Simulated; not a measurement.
{"formula": "Ba2ZrO4", "space_group": "I4/mmm", "property": "surface energy and band edges", "of": {"face": "(1 0 1)", "termination": "half a plane of O, with Ba at 0.59 Å beneath it as cut"}, "method": {"name": "r²SCAN on a slab, with HSE06 for the band edges that are marked so", "program": "dft", "known_error": "In our tests on ten faces, ionisation energies were on average 0.4 eV off in HSE06 and 0.8 in r²SCAN, and up to 1.1 and 1.7 too low (MgO), and seven faces' affinities 0.3 and 0.4 eV off on average, and up to 0.9 and 1.2; the surface energy is untested."}, "notes": ["The cut leaves half of one plane on each side, and a face that ends in a whole plane can have very different values.", "The cut breaks 27.0 Ba–O (2.89 to 2.97 Å) and 3.4 Zr–O (2.10 Å) bonds per nm², for the two new faces together.", "The slab is bare and stoichiometric. A learned potential (PET-OMat) chose its cut and starting positions, from which r²SCAN relaxed it, with its middle held. A reconstruction may have been missed.", "The remaining notes are on the crystal's structure and ground state.", "The gap in r²SCAN is typically 20 to 30% too narrow, by our tests."], "values": {"surface_energy_J_per_m2": 0.98, "ionisation_energy_eV": 4.32, "electron_affinity_eV": 0.7, "ionisation_energy_hse06_eV": 4.99, "electron_affinity_hse06_eV": 0.38, "gap_at_face_eV": 3.62, "tensile_surface_stress_averaged_over_directions_N_per_m": 0.4, "outer_atoms_move_out_from_slab_middle_A": {"O": -0.11}}, "structure": {"cell": {"a": 4.196, "c": 13.475}, "sites": [["Ba", "4e", 0, 0, 0.3526], ["Zr", "2a", 0, 0, 0], ["O", "4c", 0, 0.5, 0], ["O", "4e", 0, 0, 0.1572]], "relaxed_in": "r²SCAN", "starting_structure": "a calculated one from the Materials Project", "slab": {"atoms": 84, "thickness_A": 24.0, "surface_cell": {"a": 7.36, "b": 8.39, "gamma": 73.4}}}, "ground_state": {"method": "r²SCAN", "program": "dft", "energy_above_hull_meV_per_atom": 0, "magnetic_order": "none"}, "run_times": {"this_property": ["The learned potential PET-OMat, first guess at the structure, which DFT may not use (7 atoms): 16 s on 4 vCPUs (Intel Xeon).", "The learned potential PET-OMat, screening and relaxations of candidate slabs, 3 runs (at most 128 atoms): from 60 s (1 face) to 5.3 min (13 faces) on 16 vCPUs (AMD EPYC), summing to 7.4 min.", "r²SCAN relaxation in a fixed cell, 2 runs (16 k-points, cell with vacuum): 26 s (21 atoms, 2 steps) and 42 s (14 atoms, 6 steps) on 4 vCPUs.", "r²SCAN relaxation in a fixed cell, 4 runs (cell with vacuum): from 1.9 min (28 atoms, 9 k-points, 6 steps) to 6.2 min (56 atoms, 6 k-points, 13 steps) on 16 vCPUs, summing to 16 min.", "r²SCAN single point, 8 runs: from 5 s (14 atoms, 9 k-points, cell with vacuum) to 92 s (28 atoms, 16 k-points, cell with vacuum) on 4 vCPUs, summing to 3.3 min.", "r²SCAN single point, 4 runs (cell with vacuum): from 22 s (42 atoms, 16 k-points) to 50 s (84 atoms, 9 k-points) on 16 vCPUs, summing to 2.3 min.", "r²SCAN single point with band energies, 3 runs (cell with vacuum): from 17 s (21 atoms, 25 k-points, bands at 23 k-points) to 3.3 min (84 atoms, 9 k-points, bands at 20 k-points) on 16 vCPUs (AMD EPYC), summing to 4.8 min.", "r²SCAN single point with band energies (7 atoms, 75 k-points, bands at 1 k-point): 4 s on 4 vCPUs (Intel Xeon).", "HSE06 single point with band energies (7 atoms, 75 k-points, bands at 3 k-points): 24 s on 16 vCPUs (AMD EPYC).", "HSE06 single point, 3 runs (cell with vacuum): from 13 s (14 atoms, 9 k-points) to 1.8 h (56 atoms, 4 k-points) on 16 vCPUs, summing to 1.9 h.", "Together these used 38 vCPU-hours.", "These runs were for 3 cuts of its faces together."]}}